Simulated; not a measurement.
{"formula": "Ca5ZnGa2", "space_group": "I4/mcm", "property": "relaxed structure and formation energy", "method": {"name": "r²SCAN", "program": "dft", "known_error": "On alloys and other crystals with few anions or none in our tests, it missed measured formation enthalpies by 0.05 eV per atom and volumes by 1.5% on average. Its competing phases and elements may have used any of our builds. Put on one zero, their energies agreed within 0.13 meV per atom in nine of ten, but about one magnetic run in fifty ended in another state."}, "notes": ["A learned potential took the relaxation's first steps, and DFT finished it. No distortion of lower symmetry was looked for, except any that an order of spins or orbitals brings, so the crystal may be unstable against one.", "The hull is built from a list of measured and predicted phases of these elements, in the same method. Most of those were relaxed by a learned potential and then loosely by DFT, which in a few left the potential's cell as it was.", "The states at the Fermi level are averaged over about 0.1 eV.", "A label such as Ca1 counts that element's sites, in the structure's order.", "The formation energy is relative to fcc Ca, hcp Zn and α-Ga.", "Our list of phases has no other structure of this formula, so none was compared.", "r²SCAN can give a metal moments that are too large, or that the real one lacks, and can choose the wrong order."], "values": {"formation_energy_eV_per_atom": -0.342, "energy_above_hull_meV_per_atom": 29, "cohesive_energy_eV_per_atom": 2.54, "band_gap_eV": 0.0, "states_at_fermi_level_per_eV_per_atom": 0.63, "unenhanced_sommerfeld_coefficient_mJ_per_K2_per_mol_of_atoms": 1.5, "density_g_per_cm3": 2.85, "volume_Å3_per_atom": 29.49, "magnetic_order": "ferromagnetic", "kind_of_order_is_decided_in_this_method": true, "net_moment_μB_per_formula_unit": 0.83, "dimensions_of_bonding": 3, "is_polar": false, "nearest_neighbours_Å": {"Ga–Ga": 2.54, "Ca–Ga": 3.15, "Ca–Zn": 3.36}, "neighbours": {"Ca1": "4 Ga at 3.22 Å, 8 Ca at 3.62 Å and 2 Zn at 3.70 Å", "Ca2": "3 Ga (2 at 3.15 and 1 at 3.20 Å), 2 Zn at 3.36 Å and 4 Ca (2 at 3.62, 1 at 3.63 and 1 at 3.93 Å)", "Zn": "10 Ca (8 at 3.36 and 2 at 3.70 Å)", "Ga": "1 Ga at 2.54 Å and 8 Ca (4 at 3.15, 2 at 3.20 and 2 at 3.22 Å)"}, "lowest_mixture_of_other_formulas": [{"formula": "Ca28Ga11", "space_group": "Imm2", "share_of_atoms": 0.7, "formation_energy_eV_per_atom": -0.362, "structure_is_from": "the Materials Project"}, {"formula": "CaZn2", "space_group": "Imma", "share_of_atoms": 0.188, "formation_energy_eV_per_atom": -0.318, "structure_is_from": "the Materials Project"}, {"formula": "Ca8Ga7", "space_group": "P2_13", "share_of_atoms": 0.113, "formation_energy_eV_per_atom": -0.519, "structure_is_by_analogy": true}], "energy_above_that_mixture_meV_per_atom": 29}, "structure": {"cell": {"a": 7.981, "c": 14.813}, "sites": [["Ca", "4c", 0, 0, 0], ["Ca", "16l", 0.1743, 0.6743, 0.1418], ["Zn", "4a", 0, 0, 0.25], ["Ga", "8h", 0.3877, 0.8877, 0]], "relaxed_in": "r²SCAN", "before_relaxation": {"source": "a calculated one from the Alexandria database", "space_group": "I4/mcm", "cell": {"a": 7.984, "c": 14.912}, "sites": [["Ca", "4c", 0, 0, 0], ["Ca", "16l", 0.1715, 0.6715, 0.143], ["Zn", "4a", 0, 0, 0.25], ["Ga", "8h", 0.3844, 0.8844, 0]]}}, "notes_on_the_results": {"notes": ["The relaxed crystal is itself among the listed phases, one from Alexandria."]}, "run_times": {"relaxation_and_ground_state": ["The learned potential PET-MAD, first guess at the structure, which DFT may not use (16 atoms): 15 s on 4 vCPUs (AMD EPYC).", "r²SCAN single point, 4 runs (16 atoms): from 17 s (75 k-points, light settings) to 2.8 min (75 k-points, spin-polarised, light settings) on 4 vCPUs (Intel Xeon), summing to 5.5 min.", "r²SCAN single point, 10 runs (spin-polarised): from 11 s (16 atoms, 128 k-points, light settings) to 3.5 min (32 atoms, 64 k-points, light settings) on 16 vCPUs, summing to 14 min.", "r²SCAN relaxation (16 atoms, 5×5×5 k-mesh, spin-polarised, 6 steps): 1.8 min on 16 vCPUs (Intel Xeon).", "r²SCAN single point with band energies (16 atoms, 256 k-points, bands at 61 k-points, spin-polarised): 94 s on 16 vCPUs (Intel Xeon).", "Together these used 5.1 vCPU-hours."]}}